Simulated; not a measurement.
{"formula": "In2Ga3As3S3", "space_group": "Pmm2", "property": "effective masses", "method": {"name": "r²SCAN+rVV10 without spin–orbit coupling or phonons, as the bare bands' conductivity masses, averaged over each edge's carriers at 300 K", "program": "The DFT code and BoltzTraP2 26.3.1", "known_error": "In our tests against HSE06 with spin–orbit coupling, r²SCAN's mean masses were 8% off for the electrons of 12 semiconductors and 13% off for the holes of nine, which were mostly too light."}, "notes": ["A carrier's mass is the harmonic mean over directions.", "The distance to the next band is the least at one k-point, among the states within 0.1 eV of the edge.", "The remaining notes are on the crystal's structure and ground state.", "The gap in r²SCAN+rVV10 is typically 20 to 30% too narrow, by our tests."], "values": {"electron_mass_mₑ": 0.14, "electron_masses_by_direction_mₑ": {"along a": 0.12, "along c": 0.15, "along b": 0.15}, "electron_density_of_states_mass_mₑ": 0.13, "effective_density_of_conduction_states_at_300_K_per_cm3": 1.2e+18, "conduction_bottom_at": "Γ", "distance_to_the_next_conduction_band_eV": 0.83, "hole_mass_mₑ": 1.1, "hole_masses_by_direction_mₑ": {"along a": 0.41, "along c": 3.5, "along b": 38}, "hole_density_of_states_mass_mₑ": 2.1, "effective_density_of_valence_states_at_300_K_per_cm3": 7.4e+19, "valence_top_at": "Γ", "distance_to_the_next_valence_band_eV": 0.02}, "structure": {"cell": {"a": 3.981, "b": 12.082, "c": 5.595}, "sites": [["In", "2g", 0, 0.3412, 0], ["Ga", "1a", 0, 0, 0.0314], ["Ga", "2h", 0.5, 0.1656, 0.5267], ["As", "1c", 0.5, 0, 0.7796], ["As", "2g", 0, 0.1656, 0.2763], ["S", "1b", 0, 0.5, 0.2558], ["S", "2h", 0.5, 0.3339, 0.7208]], "relaxed_in": "r²SCAN+rVV10", "starting_structure": "a calculated one, made by putting other elements into a structure from the Materials Project or the Crystallography Open Database and relaxing it with the learned potential PET-OMat"}, "ground_state": {"method": "r²SCAN+rVV10", "program": "dft", "energy_above_hull_meV_per_atom": 35, "magnetic_order": "none"}, "run_times": {"this_property": ["r²SCAN+rVV10 single point with band energies, 6 runs (11 atoms, 32 k-points): from 11 s (bands at 50 k-points) to 33 s (bands at 320 k-points) on 16 vCPUs (AMD EPYC), summing to 2.0 min.", "BoltzTraP2, band interpolation and Boltzmann transport (11 atoms, 5 bands, 652 irreducible k-points): 18 s on 4 vCPUs (AMD EPYC).", "Together these used 33 vCPU-minutes."]}}